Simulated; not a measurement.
{"formula": "Cs2PtSb2", "space_group": "Cmcm", "property": "electric field gradients and quadrupole couplings", "method": {"name": "r²SCAN+rVV10", "program": "dft", "known_error": "In our tests on 74 crystals, 83 quadrupole couplings of various elements lay typically 10% from the measured ones, and within 25% four times in five, though small ones can be far off."}, "notes": ["The gradients are for atoms at rest. Vzz is the tensor's principal value of largest size. A coupling is the size of eQVzz/h, for the isotope's tabulated quadrupole moment Q (Stone, IAEA, INDC(NDS)-0833, 2021). A site's number counts its element's sites in the structure's order.", "Spin–orbit coupling is left out, which can move the gradients at and beside Pt and Sb. In our tests it moved some heavy elements' by next to nothing, and Bi's in Bi₂Se₃ by over half.", "The remaining notes are on the crystal's structure and ground state.", "Without spin–orbit coupling, a narrow gap in r²SCAN+rVV10 of a compound of Sb, Te, Hg or Tl can be too wide as well as too narrow."], "structure": {"cell": {"a": 7.438, "b": 15.009, "c": 6.873}, "sites": [["Cs", "4c", 0, 0.1972, 0.25], ["Cs", "4c", 0, 0.6042, 0.25], ["Pt", "4a", 0, 0, 0], ["Sb", "8g", 0.1884, 0.9015, 0.25]], "relaxed_in": "r²SCAN+rVV10", "starting_structure": "a calculated one from the Materials Project"}, "values": {"sites": {"Cs1": {"Vzz_1e21_V_per_m2": 9.21, "asymmetry": 0.69, "isotope": "133Cs", "quadrupole_coupling_size_MHz": 0.764, "highest_NQR_line_MHz": 0.155}, "Cs2": {"Vzz_1e21_V_per_m2": 0.89, "asymmetry": 0.27, "isotope": "133Cs", "quadrupole_coupling_size_MHz": 0.074, "highest_NQR_line_MHz": 0.016}, "Pt": {"Vzz_1e21_V_per_m2": null}, "Sb": {"Vzz_1e21_V_per_m2": 22.3, "asymmetry": 0.26, "Vzz_axis": "at 72° to its shortest bond (to Pt)", "isotope": "121Sb", "quadrupole_coupling_size_MHz": 293, "highest_NQR_line_MHz": 86.9}}}, "ground_state": {"method": "r²SCAN+rVV10", "program": "dft", "energy_above_hull_meV_per_atom": 0, "magnetic_order": "none"}, "notes_on_the_results": {"notes": ["In 10²¹ V/m², Vzz comes out as +17.7 (asymmetry 0.33) at Pt. That isn't given as a value, since it's what is left of large parts that cancel, on which our codes have disagreed.", "By Löwdin's projections, Sb's p orbital along the axis of Vzz holds 0.99 electrons, and the two across it 1.25 each on average. These counts move charge from anions to cations, so they compare only between sites with like neighbours, and to about 0.03 electron. In our tests such counts followed large changes of a gradient, but not always those of about 10%."]}, "run_times": {"this_property": ["r²SCAN+rVV10 single point with electric field gradients (10 atoms, 96 k-points): 23 s on 4 vCPUs (AMD EPYC).", "r²SCAN+rVV10 single point (10 atoms, 96 k-points): 29 s on 4 vCPUs (AMD EPYC).", "Together these used 3.5 vCPU-minutes."]}}